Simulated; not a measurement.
{"formula": "InI", "space_group": "Cmcm", "property": "formation and cohesive energy", "units": {"formation energy": "eV per atom", "cohesive energy": "eV per atom"}, "notes": ["The measured volume is a single paper's, mostly at room temperature, and other papers' can differ from it by 1 or 2%.", "These energies are for 0 K, without zero-point motion, and without spin–orbit coupling unless their method names it.", "The starting structure is a measured one from the Crystallography Open Database, with 4 atoms in the primitive cell.", "A method without structure_from relaxed the crystal itself. Its time sums all of its runs on this crystal, with any search of magnetic orders. A method with structure_from starts from that ground state, whose runs its time leaves out, and so does one with relaxed_again_from, which then relaxes the crystal by its own method. Runs on elements and free atoms, which many crystals share, are mostly left out too. Machines differ, so like runs' times can differ severalfold. K-points are counted before symmetry."], "caution": "Some of these results are doubtful; see the notes after them.", "calculated": {"learned potentials": [{"method": "MACE-MPA-0 (a learned potential that was trained on PBE), at its own relaxed structure and not DFT's", "program": "UPET 0.3.1; MACE 0.3.16; ASE 3.30", "values": {"formation energy": -0.48}, "vCPU_hours": 0.38, "longest_run": "The learned potentials MACE-MPA-0, PET-MAD, PET-OMat and PET-OMATPES, relaxation in each (80 atoms): 1.7 min on 4 vCPUs (Intel Xeon)", "time_is_shared_with": ["PET-MAD", "PET-OMATPES", "PET-OMat"]}, {"method": "PET-MAD (a learned potential that was trained on r²SCAN), at its own relaxed structure and not DFT's", "program": "UPET 0.3.1; MACE 0.3.16; ASE 3.30", "values": {"formation energy": -0.545}, "vCPU_hours": 0.38, "longest_run": "The learned potentials MACE-MPA-0, PET-MAD, PET-OMat and PET-OMATPES, relaxation in each (80 atoms): 1.7 min on 4 vCPUs (Intel Xeon)", "time_is_shared_with": ["PET-OMATPES", "PET-OMat", "MACE-MPA-0"]}, {"method": "PET-OMat (a learned potential that was trained on PBE), at its own relaxed structure and not DFT's", "program": "UPET 0.3.1; MACE 0.3.16; ASE 3.30", "values": {"formation energy": -0.488}, "vCPU_hours": 0.38, "longest_run": "The learned potentials MACE-MPA-0, PET-MAD, PET-OMat and PET-OMATPES, relaxation in each (80 atoms): 1.7 min on 4 vCPUs (Intel Xeon)", "time_is_shared_with": ["PET-MAD", "PET-OMATPES", "MACE-MPA-0"]}, {"method": "PET-OMATPES (a learned potential that was trained on r²SCAN), at its own relaxed structure and not DFT's", "program": "UPET 0.3.1; MACE 0.3.16; ASE 3.30", "values": {"formation energy": -0.551}, "vCPU_hours": 0.38, "longest_run": "The learned potentials MACE-MPA-0, PET-MAD, PET-OMat and PET-OMATPES, relaxation in each (80 atoms): 1.7 min on 4 vCPUs (Intel Xeon)", "time_is_shared_with": ["PET-MAD", "PET-OMat", "MACE-MPA-0"]}], "the local density approximation": [{"method": "LDA", "program": "our DFT code", "notes": ["Its PAW files were made for PBE, and in tests two programs' LDA formation energies typically differed by 0.01 eV per atom, and by 0.02 in oxides."], "values": {"formation energy": -0.42}, "vCPU_hours": 0.1, "longest_run": "Our DFT code, LDA single point with band energies (4 atoms, 200 k-points, bands at 174 k-points): 23 s on 4 vCPUs (Intel Xeon)"}], "GGAs": [{"method": "AM05", "program": "VASP 6.6.1", "values": {"formation energy": -0.405}}, {"method": "BLYP", "program": "our DFT code", "caution": "Some of these results are doubtful; see the notes after them.", "values": {"formation energy": -0.648}, "vCPU_hours": 0.27, "longest_run": "Our DFT code, BLYP relaxation (4 atoms, 75 k-points, 30 steps): 2.8 min on 4 vCPUs (Intel Xeon)"}, {"method": "PBE", "program": "VASP 6.6.1", "values": {"formation energy": -0.48}}, {"method": "PBE", "program": "our DFT code", "values": {"formation energy": -0.485}, "vCPU_hours": 0.059, "longest_run": "Our DFT code, PBE relaxation (4 atoms, 270 k-points, 5 steps): 21 s on 4 vCPUs (Intel Xeon)"}, {"method": "PBEsol", "program": "our DFT code", "values": {"formation energy": -0.431}, "vCPU_hours": 0.12, "longest_run": "Our DFT code, PBEsol relaxation (4 atoms, 75 k-points, 10 steps): 43 s on 4 vCPUs (Intel Xeon)"}, {"method": "PBEsol", "program": "VASP 6.6.1", "values": {"formation energy": -0.427}}, {"method": "revPBE", "program": "our DFT code", "caution": "Some of these results are doubtful; see the notes after them.", "values": {"formation energy": -0.503}, "vCPU_hours": 0.33, "longest_run": "Our DFT code, revPBE relaxation, unconverged (4 atoms, 75 k-points, 30 steps): 2.5 min on 4 vCPUs (Intel Xeon)"}, {"method": "RPBE", "program": "our DFT code", "caution": "Some of these results are doubtful; see the notes after them.", "values": {"formation energy": -0.523}, "vCPU_hours": 0.21, "longest_run": "Our DFT code, RPBE relaxation (4 atoms, 75 k-points, 25 steps): 56 s on 4 vCPUs (Intel Xeon)"}], "GGAs with dispersion forces": [{"method": "BEEF-vdW", "program": "VASP 6.6.1", "values": {"formation energy": -0.559}}, {"method": "optB86b-vdW", "program": "VASP 6.6.1", "values": {"formation energy": -0.489}}, {"method": "optB88-vdW", "program": "VASP 6.6.1", "values": {"formation energy": -0.538}}, {"method": "PBE+D3", "program": "our DFT code", "values": {"formation energy": -0.465}, "vCPU_hours": 0.058, "longest_run": "Our DFT code, PBE+D3 relaxation (4 atoms, 256 k-points, 6 steps): 24 s on 4 vCPUs (Intel Xeon)"}, {"method": "rev-vdW-DF2", "program": "VASP 6.6.1", "values": {"formation energy": -0.499}}, {"method": "revPBE+D3", "program": "our DFT code", "values": {"formation energy": -0.463}, "vCPU_hours": 0.087, "longest_run": "Our DFT code, revPBE+D3 relaxation (4 atoms, 75 k-points, 8 steps): 29 s on 4 vCPUs (Intel Xeon)"}, {"method": "rVV10", "program": "VASP 6.6.1", "values": {"formation energy": -0.529}}, {"method": "vdW-DF-cx", "program": "VASP 6.6.1", "values": {"formation energy": -0.458}}, {"method": "vdW-DF2", "program": "VASP 6.6.1", "values": {"formation energy": -0.685}}, {"method": "vdW-DF3-opt2", "program": "VASP 6.6.1", "values": {"formation energy": -0.493}}, {"method": "BEEF-vdW, with its ensemble's spread", "program": "VASP 6.6.1", "relaxed_again_from": "r²SCAN+rVV10", "uncertainty_of_the_calculation": {"formation energy": 0.11}, "values": {"formation energy": -0.559}}], "meta-GGAs": [{"method": "LAK", "program": "VASP 6.6.1", "values": {"formation energy": -0.664}}, {"method": "MS2", "program": "VASP 6.6.1", "values": {"formation energy": -0.374}}, {"method": "revTPSS", "program": "VASP 6.6.1", "notes": ["In our tests this functional took one or more elements, which it isn't run on, to energies that seem too low by over 0.1 eV per atom. A compound could do the same."], "values": {"formation energy": -0.423}}, {"method": "r²SCAN", "program": "our DFT code", "values": {"formation energy": -0.543, "cohesive energy": 2.37}, "vCPU_hours": 0.16, "longest_run": "Our DFT code, r²SCAN relaxation (4 atoms, 256 k-points, 4 steps): 78 s on 4 vCPUs (Intel Xeon)"}, {"method": "r²SCAN", "program": "VASP 6.6.1", "values": {"formation energy": -0.543, "cohesive energy": 2.37}}, {"method": "r²SCAN", "program": "ABINIT 10.8.3", "values": {"formation energy": -0.55}}, {"method": "r²SCAN+D3", "program": "our DFT code", "values": {"formation energy": -0.528}, "vCPU_hours": 0.12, "longest_run": "Our DFT code, r²SCAN+D3 single point (4 atoms, 75 k-points, spin-polarised): 33 s on 4 vCPUs (Intel Xeon)"}, {"method": "r²SCAN+D4", "program": "our DFT code", "values": {"formation energy": -0.535}, "vCPU_hours": 0.15, "longest_run": "Our DFT code, r²SCAN+D4 relaxation (4 atoms, 75 k-points, 7 steps): 43 s on 4 vCPUs (Intel Xeon)"}, {"method": "r²SCAN+rVV10", "program": "our DFT code", "values": {"formation energy": -0.522, "cohesive energy": 2.57}, "vCPU_hours": 0.29, "longest_run": "Our DFT code, r²SCAN+rVV10 relaxation (4 atoms, 75 k-points, 10 steps): 1.9 min on 4 vCPUs (Intel Xeon)"}, {"method": "SCAN", "program": "VASP 6.6.1", "values": {"formation energy": -0.51}}, {"method": "r²SCAN+rVV10, corrected for spin–orbit coupling", "program": "our DFT code", "structure_from": "r²SCAN+rVV10", "spin_orbit_shift_from": {"formation energy": "r²SCAN+rVV10+SOC in our DFT code", "cohesive energy": "r²SCAN+rVV10+SOC in our DFT code"}, "values": {"formation energy": -0.506}, "vCPU_hours": 0.031, "longest_run": "Our DFT code, r²SCAN+rVV10+SOC single point with band energies (4 atoms, 48 k-points, bands at 12 k-points): 28 s on 4 vCPUs (AMD EPYC)"}, {"method": "r²SCAN, corrected for spin–orbit coupling", "program": "our DFT code", "structure_from": "r²SCAN", "spin_orbit_shift_from": {"formation energy": "r²SCAN+SOC in our DFT code", "cohesive energy": "r²SCAN+SOC in our DFT code"}, "values": {"formation energy": -0.526}, "vCPU_hours": 0.044, "longest_run": "Our DFT code, r²SCAN+SOC single point with band energies (4 atoms, 36 k-points, bands at 12 k-points): 40 s on 4 vCPUs (Intel Xeon)"}], "hybrid functionals": [{"method": "B3LYP", "program": "our DFT code", "caution": "Some of these results are doubtful; see the notes after them.", "values": {"formation energy": -0.69}, "vCPU_hours": 3.7, "longest_run": "Our DFT code, B3LYP relaxation (4 atoms, 36 k-points, 30 steps): 7.3 min on 16 vCPUs (Intel Xeon)"}, {"method": "HSE06", "program": "our DFT code", "values": {"formation energy": -0.526}, "vCPU_hours": 2.1, "longest_run": "Our DFT code, HSE06 relaxation (4 atoms, 36 k-points, 7 steps): 4.5 min on 16 vCPUs (Intel Xeon)"}, {"method": "HSE06", "program": "VASP 6.6.1", "values": {"formation energy": -0.534}}, {"method": "HSE06+D3", "program": "our DFT code", "values": {"formation energy": -0.486}, "vCPU_hours": 1.2, "longest_run": "Our DFT code, r²SCAN+rVV10 relaxation (4 atoms, 256 k-points, 10 steps): 3.4 min on 4 vCPUs (Intel Xeon)"}, {"method": "HSEsol", "program": "our DFT code", "values": {"formation energy": -0.494}, "vCPU_hours": 1.3, "longest_run": "Our DFT code, r²SCAN relaxation (4 atoms, 270 k-points, 10 steps): 2.6 min on 4 vCPUs (Intel Xeon)"}, {"method": "PBE0", "program": "our DFT code", "values": {"formation energy": -0.547}, "vCPU_hours": 1.2, "longest_run": "Our DFT code, r²SCAN relaxation (4 atoms, 270 k-points, 11 steps): 3.1 min on 4 vCPUs (Intel Xeon)"}, {"method": "r²SCAN0", "program": "our DFT code", "values": {"formation energy": -0.592}, "vCPU_hours": 1.4, "longest_run": "Our DFT code, r²SCAN0 relaxation (4 atoms, 36 k-points, 6 steps): 2.4 min on 16 vCPUs (Intel Xeon)"}, {"method": "r²SCANh", "program": "our DFT code", "values": {"formation energy": -0.565}, "vCPU_hours": 1.0, "longest_run": "Our DFT code, r²SCAN relaxation (4 atoms, 256 k-points, 8 steps): 2.4 min on 4 vCPUs (Intel Xeon)"}, {"method": "HSE06, corrected for spin–orbit coupling", "program": "our DFT code", "structure_from": "HSE06", "spin_orbit_shift_from": {"formation energy": "r²SCAN+SOC in our DFT code"}, "values": {"formation energy": -0.509}, "vCPU_hours": 0.4, "longest_run": "Our DFT code, HSE06+SOC single point (4 atoms, 36 k-points): 84 s on 16 vCPUs (Intel Xeon)"}], "the RPA": [{"method": "RPA", "program": "VASP 6.6.1", "structure_from": "r²SCAN+rVV10", "uncertainty_of_the_calculation": {"formation energy": 0.03, "cohesive energy": 0.06}, "notes": ["The RPA's orbitals, r²SCAN's and not PBEsol's, were chosen here partly because they matched measured energies and volumes slightly better, in tests that may have included this crystal."], "values": {"formation energy": -0.56, "cohesive energy": 2.38}}], "quantum Monte Carlo and coupled clusters": [{"method": "AFQMC", "program": "Our DFT code; VASP 6.6.1", "structure_from": "r²SCAN+rVV10", "uncertainty_of_the_calculation": {"cohesive energy": 0.14}, "notes": ["Our DFT code calculated the energy by auxiliary-field quantum Monte Carlo (AFQMC) for the structure that r²SCAN+rVV10 relaxed, in a supercell of 8 atoms at one k-point, with a basis made from PBEsol's orbitals. VASP carried it to the infinite crystal by the random-phase approximation (RPA) on Hartree–Fock orbitals."], "values": {"cohesive energy": 2.58}}, {"method": "diffusion Monte Carlo", "program": "QMCPACK 4.4.0; Quantum ESPRESSO 7.5", "structure_from": "r²SCAN+rVV10", "uncertainty_of_the_calculation": {"cohesive energy": 0.07}, "notes": ["In our tests, compounds of Ga, Ge, In, Sn, Pb and Bi, whose pseudopotentials have the outer d shell in the core, were bound from 0.5 eV too strongly to 1.2 too weakly for each such atom, so the cohesive energy of InI may be off by up to 0.60 eV per atom, beyond its error.", "Spin–orbit coupling, which is left out, lowers the free atoms by about 0.26 eV per atom, by measured or calculated levels, so the cohesive energy of InI is too high by up to about that much, here and in a functional alike."], "values": {"cohesive energy": 2.45}}]}, "without_a_value": [{"methods": ["r²SCAN-L in VASP"], "why": "Our set-up doesn't run it."}, {"methods": ["OFR2 in VASP"], "why": "Our set-up doesn't run it."}], "notes_on_the_results": {"notes_on_several_methods": [{"methods": ["BLYP", "revPBE", "RPBE", "B3LYP"], "note": "Its relaxation moved far from the starting structure, so its bonding may differ from the real crystal's."}, {"methods": ["PBE+D3", "revPBE+D3", "rVV10", "r²SCAN+D3", "r²SCAN+D4", "HSE06+D3"], "note": "Its formation energy is from fcc In (space group Fm-3m, not its usual form) and solid I₂ (space group Cmce)."}]}}